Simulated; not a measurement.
{"formula": "BaLa2S4", "space_group": "Pnma", "property": "electronic permittivity and Born charges", "method": {"name": "HSE06 perturbation theory, with the ions held, on the structure from r²SCAN+rVV10", "program": "dft", "known_error": "In our tests of HSE06 on 19 crystals without moments, the electronic permittivity was typically 2% from the measured one, and at worst 35% too low."}, "notes": ["The indices and the reflectance, at normal incidence, hold well below the gap and above the vibrations, and the polarisability is by Clausius and Mossotti's relation. A single permittivity is a mean over directions, and the single index and the reflectance follow from the mean electronic permittivity. The principal indices are listed lowest first, and the birefringence is their spread.", "Tensors have x along a and y in the plane of a and b, and a Born tensor is that of the atom at its site's listed position, with a row for each direction of the field. An element's sites are numbered in the structure's order.", "The structure's stability wasn't tested in HSE06.", "The remaining notes are on the crystal's structure and ground state.", "The gap in r²SCAN+rVV10 is typically 20 to 30% too narrow, by our tests."], "caution": "Some of these results are doubtful; see the notes after them.", "structure": {"cell": {"a": 11.976, "b": 4.318, "c": 14.998}, "sites": [["Ba", "4c", 0.236, 0.25, 0.1559], ["La", "4c", 0.3951, 0.25, 0.3995], ["La", "4c", 0.4379, 0.25, 0.8888], ["S", "4c", -0.0037, 0.25, 0.2815], ["S", "4c", 0.1503, 0.25, 0.5085], ["S", "4c", 0.2253, 0.25, 0.8116], ["S", "4c", 0.4406, 0.25, 0.5855]], "relaxed_in": "r²SCAN+rVV10", "starting_structure": "a calculated one from the Alexandria database"}, "values": {"electronic_permittivity": 5.41, "refractive_index": 2.33, "principal_refractive_indices": [2.32, 2.324, 2.336], "birefringence": 0.016, "reflectance_below_the_gap": 0.159, "electronic_polarisability_Å3_per_formula_unit": 27.6, "electronic_permittivity_tensor": [[5.4, 0, 0], [0, 5.45, 0], [0, 0, 5.38]], "born_charges_e": [{"site": "Ba", "mean": 2.69, "tensor": [[2.8, 0, 0.05], [0, 2.57, 0], [0.05, 0, 2.69]]}, {"site": "La1", "mean": 3.98, "tensor": [[3.81, 0, 0.31], [0, 4.05, 0], [0.21, 0, 4.07]]}, {"site": "La2", "mean": 3.93, "tensor": [[3.72, 0, 0.27], [0, 4.45, 0], [0.08, 0, 3.62]]}, {"site": "S1", "mean": -2.69, "tensor": [[-2.21, 0, -0.49], [0, -2.77, 0], [-0.55, 0, -3.09]]}, {"site": "S2", "mean": -2.67, "tensor": [[-2.74, 0, 0.19], [0, -2.63, 0], [0.14, 0, -2.64]]}, {"site": "S3", "mean": -2.65, "tensor": [[-2.84, 0, 0.11], [0, -2.83, 0], [0.12, 0, -2.27]]}, {"site": "S4", "mean": -2.59, "tensor": [[-2.54, 0, -0.14], [0, -2.83, 0], [-0.2, 0, -2.38]]}]}, "ground_state": {"method": "r²SCAN+rVV10", "program": "dft", "energy_above_hull_meV_per_atom": 0, "magnetic_order": "none"}, "notes_on_the_results": {"notes": ["Those differ slightly, which adds to the error of any difference between the runs, and can by itself fail a check.", "The field's k-mesh was a little too coarse. So HSE06's response is corrected by two thirds of the change that r²SCAN shows from that mesh to a converged one, since HSE06's electronic permittivity changed by about that share in our tests. Uncorrected, the mean electronic permittivity is 5.31."]}, "run_times": {"this_property": ["HSE06 single point (28 atoms, 6 k-points): 27 s on 16 vCPUs (AMD EPYC).", "HSE06 DFPT permittivity and Born charges with their ground state (28 atoms, 6 k-points): 19 min on 32 vCPUs (AMD EPYC).", "r²SCAN DFPT permittivity and Born charges with their ground state (28 atoms, 6 k-points): 2.0 min on 16 vCPUs (AMD EPYC).", "r²SCAN DFPT permittivity and Born charges with their ground state (28 atoms, 20 k-points, further k-points of its own for the field's response): 55 s on 16 vCPUs (AMD EPYC).", "Together these used 11 vCPU-hours."]}}